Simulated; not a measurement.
{"formula": "KLaTe2", "space_group": "R-3m", "property": "point defect", "of": {"defect": "interstitial K"}, "method": {"name": "DD-RSH-CAM supercell at one k-point, with the atoms held where r²SCAN+rVV10 left them after a search in PBEsol, and corrected for its size", "program": "VASP 6.6.1, with our DFT code for the band gap and the permittivities, and pydefect 0.10.1 for the correction"}, "notes": ["Charges from +1 to −1 were calculated, in a supercell of 48 atoms whose images lie 12.7 Å apart. There, at one mean-value k-point, away from Γ, VASP relaxed six defect structures with PBEsol, and then, with r²SCAN+rVV10, the best at each charge that the defect held. A relaxation stops, often at its first step in the second functional, once it is predicted to gain under 4 meV more in the first or 8 meV in the second, and that gain is counted. One that runs out of steps may have up to 50 meV left. The size correction (after Kumagai and Oba) uses a static permittivity of 7.5 to 13.7 by axis.", "Only its likeliest places were calculated, so a lower one may have been missed. Only the nearest neighbours are listed, so longer bonds may be left out.", "A shallow level's depth isn't the hybrid's own, since the model takes its mass and permittivity from the study in r²SCAN.", "The remaining notes are on the crystal's structure and ground state.", "The gap in r²SCAN+rVV10 is typically 20 to 30% too narrow, by our tests.", "With spin–orbit coupling a gap in r²SCAN+rVV10 is usually too narrow, so it needn't be nearer the real one than the gap without."], "caution": "Some of these results are doubtful; see the notes after them.", "values": {"host_band_gap_eV": 2.55, "stable_charges": [1, 0], "transition_levels": [{"charges": "+1/0", "above_valence_band_eV": 2.49, "below_conduction_band_eV": 0.06, "kind": "shallow donor"}]}, "structure": {"cell": {"a": 4.686, "c": 24.219}, "sites": [["K", "3a", 0, 0, 0], ["La", "3b", 0, 0, 0.5], ["Te", "6c", 0, 0, 0.2402]], "relaxed_in": "r²SCAN+rVV10", "starting_structure": "a measured one from the Crystallography Open Database"}, "ground_state": {"method": "r²SCAN+rVV10", "program": "our DFT code", "energy_above_hull_meV_per_atom": 0, "magnetic_order": "none"}, "notes_on_the_results": {"notes": ["VASP then ran DD-RSH-CAM on two of the defect's structures and on the perfect cell, with the atoms held. Those are the states that were stable in r²SCAN or might become so, and the hybrid hasn't tested any other charge. The valence-band top is the perfect cell's highest level, moved by r²SCAN's step from its k-point to the true top, and the gap of 2.6 eV is DD-RSH-CAM's by our DFT code. These values leave out spin–orbit coupling, which narrows the ground state's gap by 0.25 eV. DD-RSH-CAM's share of exact exchange falls from 100% at short range to 18% at long range, which is the inverse of the crystal's electronic permittivity, and is half way between at 0.4 Å.", "As the Fermi level rises through the gap, the defect's charge goes from +1 to 0. (+1/0) is shallow: no deeper state of its electron was found, and a hydrogen-like model with a calculated band mass of 0.55 free-electron masses binds it by roughly 0.06 eV. No negative state was found to be stable in the gap.", "Counting from the valence-band top, the study from r²SCAN+rVV10's energies, in HSE06's gap of 2.2 eV, has (+1/0) shallow, about 0.06 eV from the conduction-band bottom by a hydrogen-like model.", "At a charge of +1, it has 4 Te at 3.11 to 3.23 Å, 3 K at 3.18 to 3.21 Å and 1 La at 3.67 Å.", "In DD-RSH-CAM some of the charge is in a band at a charge of 0, so that state is left out.", "Much of the conduction-band bottom lies on La, whose 4f levels r²SCAN+rVV10 misplaces, so the defect's levels are less sure than usual.", "These further numbers aren't settled. A state at a charge of 0 isn't counted, since some of the charge is in a band. If it is counted, then by DD-RSH-CAM's own states, at +1 and 0, (+1/0) lies 0.26 eV below the conduction-band bottom. The energy of so spread an electron depends on the cell. At its one k-point, the perfect crystal's lowest empty level lies 0.17 eV above the conduction-band bottom, and the electron gains up to 0.26 eV by exchange with itself."], "on_the_method": {"known_error": "This sort of defect wasn't checked systematically, but donors' levels deeper than 0.1 eV were 0.4 eV from measured ones on average, and anion vacancies' 0.2 eV."}}, "run_times": {"this_property": ["Our DFT code, r²SCAN DFPT permittivity and Born charges with their ground state (4 atoms, 108 k-points, further k-points of its own for the field's response): 37 s on 4 vCPUs (AMD EPYC).", "Our DFT code, RPA@r²SCAN dielectric matrix at one q-point with its ground state (4 atoms, 4 k-points, 640 empty bands, 150 eV screening cutoff): 5 s on 16 vCPUs (AMD EPYC).", "Our DFT code, DD-RSH-CAM single point (4 atoms, 64 k-points): 19 s on 16 vCPUs (AMD EPYC).", "Our DFT code, DD-RSH-CAM's screened stand-in single point with band energies (4 atoms, 64 k-points, bands at 1 k-point): 28 s on 16 vCPUs (AMD EPYC).", "Our DFT code, r²SCAN single point, 2 runs (4 atoms): 5 s (64 k-points) and 7 s (256 k-points) on 4 vCPUs (AMD EPYC).", "Our DFT code, r²SCAN single point with band energies, 2 runs (4 atoms, 64 k-points): 5 s (bands at 13 k-points) and 7 s (bands at 48 k-points) on 4 vCPUs (AMD EPYC).", "Our DFT code, HSE06 single point with band energies (4 atoms, 64 k-points, bands at 1 k-point): 24 s on 16 vCPUs (AMD EPYC).", "Our DFT code, r²SCAN single point with band energies (4 atoms, 108 k-points, bands at 4 k-points): 6 s on 4 vCPUs (AMD EPYC).", "Our DFT code, r²SCAN DFPT Γ-point phonons, permittivity and Born charges with their ground state (4 atoms, 108 k-points, further k-points of its own for the field's response): 29 s on 4 vCPUs (AMD EPYC).", "pydefect, finite-size charge corrections, 7 runs: 2 to 3 s each on 4 vCPUs, summing to 15 s.", "Its runs, timed or not, include those on the perfect crystal, and the semilocal search for the defect's structures."]}}